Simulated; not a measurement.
{"formula": "Ti2Ni3Zn2", "space_group": "R-3m", "property": "electric field gradients and quadrupole couplings", "method": {"name": "r²SCAN", "program": "our DFT code", "known_error": "In our tests on 74 crystals, none a known magnet or with a U, 83 quadrupole couplings lay typically 10% from the measured ones, but small ones can be far off, and in four salts with nearly degenerate d orbitals Fe's Mössbauer splittings were mostly 1.6 to 3 times too large."}, "notes": ["The gradients are for atoms at rest. Vzz is the tensor's principal value of largest size. A coupling is the size of eQVzz/h, for the isotope's tabulated quadrupole moment Q (Stone, IAEA, INDC(NDS)-0833, 2021). A site's number counts its element's sites in the structure's order.", "The gradients are those of the magnetic state, whose order, uneven filling of the orbitals or slight distortion can give a site a gradient or an asymmetry that the structure's symmetry forbids. Where it makes a site's atoms differ, the largest is given. An NQR line leaves out the hyperfine field of that order, which would split it."], "caution": "Some of these results are doubtful; see the notes after them.", "values": {"sites": {"Ti": {"Vzz_1e21_V_per_m2": 5.73, "asymmetry": 0.0, "isotope": "49Ti", "quadrupole_coupling_size_MHz": 34.2, "highest_NQR_line_MHz": 7.34}, "Ni1": {"Vzz_1e21_V_per_m2": -0.85, "asymmetry": 0.0, "isotope": "61Ni", "quadrupole_coupling_size_MHz": 3.34, "highest_NQR_line_MHz": 1.67}, "Ni2": {"Vzz_1e21_V_per_m2": 1.08, "asymmetry": 0.0, "isotope": "61Ni", "quadrupole_coupling_size_MHz": 4.22, "highest_NQR_line_MHz": 2.11}, "Zn": {"Vzz_1e21_V_per_m2": -3.99, "asymmetry": 0.0, "Vzz_axis": "along c (towards a neighbouring Ni)", "isotope": "67Zn", "quadrupole_coupling_size_MHz": 11.8, "highest_NQR_line_MHz": 3.53}}}, "structure": {"cell": {"a": 4.165, "c": 18.704}, "sites": [["Ti", "6c", 0, 0, 0.3898], ["Ni", "3a", 0, 0, 0], ["Ni", "6c", 0, 0, 0.2611], ["Zn", "6c", 0, 0, 0.1328]], "relaxed_in": "r²SCAN", "starting_structure": "a calculated one from the Alexandria database"}, "ground_state": {"method": "r²SCAN", "program": "our DFT code", "energy_above_hull_meV_per_atom": 46, "magnetic_order": "ferromagnetic"}, "notes_on_the_results": {"notes": ["The gradient at Ni1 and Ni2 is less sure than the known error says. In our repeats of gradients over 0.3 × 10²¹ V/m² that passed our other checks, our DFT code's and VASP's sizes differed by over a quarter at 17 of 48 sites of Ni and 12 of 44 of Ir, against 4% of all others.", "At Ti, Ni1 and Ni2, a coarser mesh of k-points may change the gradient by up to a quarter, or by 0.04 × 10²¹ V/m² where it is small.", "The remaining notes are on the crystal's structure and ground state.", "DFT often gives a metal weak moments that the real one lacks, so this one's may not be real."]}, "run_times": {"this_property": ["Our DFT code, r²SCAN single point with electric field gradients, 2 runs (7 atoms, spin-polarised): 52 s (2,048 k-points) and 92 s (5,324 k-points) on 16 vCPUs (AMD EPYC)."]}}